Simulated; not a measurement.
{"formula": "Ca2PtSi2", "space_group": "C2/m", "property": "electric field gradients and quadrupole couplings", "method": {"name": "r²SCAN", "program": "dft", "known_error": "These runs use's own PAW data, which differ from the ground state's."}, "notes": ["The gradients are for atoms at rest. Vzz is the tensor's principal value of largest size. A coupling is the size of eQVzz/h, for the isotope's tabulated quadrupole moment Q (Stone, IAEA, INDC(NDS)-0833, 2021). A site's number counts its element's sites in the structure's order.", "Spin–orbit coupling is left out, which can move the gradients at and beside Pt. In our tests it moved some heavy elements' by next to nothing, and Bi's in Bi₂Se₃ by over half.", "We haven't compared a gradient at Pt with measurement, so the known error doesn't cover it."], "caution": "Some of these results are doubtful; see the notes after them.", "structure": {"cell": {"a": 11.377, "b": 4.312, "c": 8.922, "beta": 107.79}, "sites": [["Ca", "4i", 0.1064, 0, 0.3934], ["Ca", "4i", 0.1403, 0, 0.9984], ["Pt", "4i", 0.2337, 0, 0.7352], ["Si", "4i", 0.3721, 0, 0.2857], ["Si", "4i", 0.4601, 0, 0.8487]], "relaxed_in": "r²SCAN", "starting_structure": "a calculated one from the Alexandria database"}, "values": {"sites": {"Ca1": {"Vzz_1e21_V_per_m2": -1.83, "asymmetry": 0.64, "isotope": "43Ca", "quadrupole_coupling_size_MHz": 1.8, "highest_NQR_line_MHz": 0.37}, "Ca2": {"Vzz_1e21_V_per_m2": -2.14, "asymmetry": 0.06, "isotope": "43Ca", "quadrupole_coupling_size_MHz": 2.11, "highest_NQR_line_MHz": 0.452}, "Pt": {"Vzz_1e21_V_per_m2": 42.1, "asymmetry": 0.27, "Vzz_axis": "along c"}, "Si1": {"Vzz_1e21_V_per_m2": -2.71, "asymmetry": 0.94}, "Si2": {"Vzz_1e21_V_per_m2": -4.55, "asymmetry": 0.71}}}, "ground_state": {"method": "r²SCAN", "program": "dft", "energy_above_hull_meV_per_atom": 100, "magnetic_order": "none"}, "notes_on_the_results": {"notes": ["By Löwdin's projections in the DFT code, Pt's d orbitals hold 9.06 electrons, and dxy + dx²−y² − (dxz + dyz)/2 − dz² is −0.12, with z along the axis of Vzz. These counts move charge from anions to cations, so they compare only between sites with like neighbours, and to about 0.03 electron. A positive imbalance makes Vzz more positive, but uneven p orbitals, which aren't counted, often outweigh it.", "The gradient at Pt is what is left of large parts that cancel.", "At Ca1, Ca2, Si1 and Si2, a coarser mesh of k-points may change the gradient by up to a quarter, or by 0.04 × 10²¹ V/m² where it is small.", "Where the asymmetry is near 1, Vzz's sign and axis say little.", "The remaining notes are on the crystal's structure and ground state.", "Another structure of this formula, one from OQMD in space group C2/m too but with its atoms arranged differently, lies 66 meV per atom below the crystal."]}, "run_times": {"this_property": ["r²SCAN single point with electric field gradients (10 atoms, 1,920 k-points): 2.0 min on 16 vCPUs (Intel Xeon).", "r²SCAN single point with electric field gradients on a coarser k-mesh as a check (10 atoms, 972 k-points): 84 s on 4 vCPUs (Intel Xeon).", "r²SCAN single point (10 atoms, 480 k-points): 13 s on 16 vCPUs (Intel Xeon).", "Together these used 41 vCPU-minutes."]}}